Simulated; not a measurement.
{"material": "In(101) on NiSi₂(110) (fluorite structure)", "family": "metal films on silicides and a germanide", "design": {"metal": "In(101)", "substrate": "NiSi2(110)"}, "interface": "In(101) on NiSi₂(110) (fluorite structure)", "metal_structure": "body-centred tetragonal", "model": "A clean film on a clean face, at 0 K. It is strained to a common cell with at least six of its atoms to a layer, and never to a smaller one or a multiple of that, even where the two lattices match, so it usually meets the face at many different sites. The work of adhesion is the work to part them, or twice the metal's surface energy if that is less. The contact angle follows from it by the Young–Dupré equation.", "method": "r²SCAN+rVV10 with PAW at 450 eV, in the DFT code. The learned potential PET-MAD searched for the face's reconstruction and the film's placing, and DFT relaxed the lowest that it found, with the ceramic's lower half held and the film's outer layers rigid. There is no dipole correction. Each material's crystal and surface energy, and an insulator's band edges, were calculated once beforehand, and aren't among this design's timed runs.", "check_against_measurements": {"summary": "No measurement of wetting was found for these crystals, so the values are unchecked. On insulating oxides and halides, the same method's changes were 0.73 J/m² off, against 0.84 for predicting none.", "properties": {}}, "known_limit": "The work to part is the strained film's, while the metal's surface energy is the unstrained one. The contact angle, the cap on the work of adhesion and any interface energy therefore mix the two, and may be biased where the strain changes the film's area by over 5%, as it does in this cell. The size of that bias wasn't calculated.", "caution": "Some of these results are doubtful; see the notes after them.", "work_of_adhesion_J_per_m2": 1.03, "work_to_part_J_per_m2": 1.4, "work_to_part_before_sides_relax_J_per_m2": 1.53, "work_to_part_by_PET_MAD_J_per_m2": 1.0, "given_back_as_sides_relax_J_per_m2": {"film": 0.07, "ceramic": 0.06}, "contact_angle_degrees": 0, "metal_surface_energy_J_per_m2": 0.52, "ceramic_surface_energy_mean_of_both_faces_J_per_m2": 1.48, "first_layer_above_highest_ceramic_atom_angstrom": 2.43, "first_layer_to_nearest_ceramic_atom": {"In–Ni": {"least_angstrom": 2.6, "mean_angstrom": 3.21, "film_atoms": 10, "film_atoms_near_the_least": 6, "near_means_within_angstrom": 0.35}, "In–Si": {"least_angstrom": 2.74, "mean_angstrom": 2.95, "film_atoms": 10, "film_atoms_near_the_least": 6, "near_means_within_angstrom": 0.35}}, "in_the_top_angstrom_of_a_cell_of_the_bare_face": "2 Si and 1 Ni", "area_angstrom2": 102.2, "film_principal_strains": [0.0631, 0.0119], "angle_as_laid_between_film_shortest_in_plane_bond_and_face_shortest_repeat_degrees": 54.7, "k_mesh": [4, 2, 1], "crystals": ["NiSi₂ is indexed in Fm-3m, with a = 5.376 Å, as DFT relaxed it. It started from the Crystallography Open Database's entry 1537763, which PET-MAD relaxed first."], "structure_relaxed_by_PET_MAD": {"cell_angstrom": [[3.802, 5.376, 0.0], [-11.405, 10.752, 0.0], [0.0, 0.0, 29.053]], "elements": ["Ni", "Ni", "Ni", "Ni", "Ni", "Si", "Si", "Si", "Si", "Si", "Si", "Si", "Si", "Si", "Si", "Ni", "Ni", "Ni", "Ni", "Ni", "Si", "Si", "Si", "Si", "Si", "Si", "Si", "Si", "Si", "Si", "Ni", "Ni", "Ni", "Ni", "Ni", "Si", "Si", "Si", "Si", "Si", "Si", "Si", "Si", "Si", "Si", "Ni", "Ni", "Ni", "Ni", "Ni", "Si", "Si", "Si", "Si", "Si", "Si", "Si", "Si", "Si", "Si", "Ni", "Ni", "Ni", "Ni", "Ni", "Si", "Si", "Si", "Si", "Si", "Si", "Si", "Si", "Si", "Si", "In", "In", "In", "In", "In", "In", "In", "In", "In", "In", "In", "In", "In", "In", "In", "In", "In", "In", "In", "In", "In", "In", "In", "In", "In", "In", "In", "In", "In", "In", "In", "In", "In", "In", "In", "In", "In", "In", "In", "In"], "positions_angstrom": [[-5.705, 13.44, 5.594], [-1.903, 8.063, 5.594], [-5.705, 8.063, 5.594], [1.898, 2.687, 5.594], [-1.903, 2.687, 5.594], [-7.606, 12.011, 5.5], [-3.804, 6.635, 5.5], [-3.804, 12.011, 5.5], [-0.002, 1.258, 5.5], [-0.002, 6.635, 5.5], [-7.606, 14.868, 5.5], [-3.804, 9.492, 5.5], [-7.606, 9.492, 5.5], [-0.002, 4.116, 5.5], [-3.804, 4.116, 5.5], [-7.602, 10.752, 7.509], [-3.801, 5.376, 7.509], [-3.801, 10.752, 7.509], [-11.404, 10.752, 7.509], [0.001, 5.376, 7.509], [-9.504, 9.407, 7.402], [-1.9, 9.407, 7.402], [-5.702, 9.407, 7.402], [1.901, 4.031, 7.402], [-1.9, 4.031, 7.402], [-5.702, 12.097, 7.402], [-1.901, 6.721, 7.402], [-5.702, 6.721, 7.402], [-9.504, 12.097, 7.402], [1.901, 6.721, 7.402], [-5.702, 13.44, 9.35], [-1.901, 8.064, 9.35], [-5.702, 8.064, 9.35], [1.901, 2.688, 9.35], [-1.901, 2.688, 9.35], [-7.603, 12.096, 9.35], [-3.802, 6.72, 9.35], [-3.802, 12.096, 9.35], [-0.0, 1.344, 9.35], [0.0, 6.72, 9.35], [-7.603, 14.785, 9.35], [-3.802, 9.408, 9.35], [-7.603, 9.408, 9.35], [-0.0, 4.032, 9.35], [-3.802, 4.032, 9.35], [-7.604, 10.77, 11.242], [-3.802, 5.367, 11.237], [-3.808, 10.756, 11.24], [3.8, 5.376, 11.233], [-0.006, 5.361, 11.239], [-9.495, 9.422, 11.246], [-1.906, 9.411, 11.267], [-5.704, 9.412, 11.263], [1.902, 4.021, 11.281], [-1.905, 4.018, 11.273], [-5.7, 12.109, 11.273], [-1.904, 6.711, 11.259], [-5.701, 6.71, 11.261], [-9.509, 12.11, 11.282], [1.886, 6.705, 11.243], [-5.693, 13.49, 13.088], [-1.909, 8.06, 13.084], [-5.698, 8.05, 13.081], [-9.506, 13.445, 13.154], [-1.913, 2.635, 13.086], [-7.583, 12.12, 13.183], [-3.803, 6.716, 13.18], [-3.811, 12.11, 13.183], [-0.02, 1.305, 13.188], [-0.035, 6.689, 13.202], [-7.589, 14.828, 13.197], [-3.804, 9.402, 13.185], [-7.571, 9.425, 13.181], [-0.027, 4.023, 13.178], [-3.8, 4.01, 13.172], [1.812, 7.285, 15.591], [3.198, 10.551, 15.673], [0.154, 10.726, 15.645], [1.899, 13.676, 15.69], [-1.914, 13.212, 15.682], [-5.668, 14.226, 15.616], [-3.988, 10.804, 15.659], [-3.27, 16.285, 15.618], [-6.22, 17.416, 15.554], [-9.006, 14.91, 15.604], [3.113, 12.489, 18.284], [1.164, 9.71, 18.315], [-2.308, 10.329, 18.24], [-0.31, 12.939, 18.267], [-3.865, 13.521, 18.195], [-7.285, 14.05, 18.225], [-1.944, 16.215, 18.371], [-5.305, 16.757, 18.346], [-8.616, 17.304, 18.302], [-6.872, 20.032, 18.282], [4.544, 11.263, 20.854], [2.644, 8.574, 20.854], [-0.778, 9.112, 20.854], [1.123, 11.8, 20.854], [-2.298, 12.338, 20.854], [-5.72, 12.875, 20.854], [-0.398, 15.026, 20.854], [-3.819, 15.564, 20.854], [-7.24, 16.101, 20.854], [-5.34, 18.789, 20.854], [0.71, 7.98, 23.553], [2.61, 10.668, 23.553], [-0.811, 11.205, 23.553], [1.09, 13.893, 23.553], [-2.332, 14.431, 23.553], [-5.753, 14.969, 23.553], [-4.232, 11.743, 23.553], [-3.852, 17.657, 23.553], [-7.274, 18.194, 23.553], [-9.174, 15.506, 23.553]]}, "structure_relaxed_by_DFT": {"cell_angstrom": [[3.802, 5.376, 0.0], [-11.405, 10.752, 0.0], [0.0, 0.0, 29.053]], "elements": ["Ni", "Ni", "Ni", "Ni", "Ni", "Si", "Si", "Si", "Si", "Si", "Si", "Si", "Si", "Si", "Si", "Ni", "Ni", "Ni", "Ni", "Ni", "Si", "Si", "Si", "Si", "Si", "Si", "Si", "Si", "Si", "Si", "Ni", "Ni", "Ni", "Ni", "Ni", "Si", "Si", "Si", "Si", "Si", "Si", "Si", "Si", "Si", "Si", "Ni", "Ni", "Ni", "Ni", "Ni", "Si", "Si", "Si", "Si", "Si", "Si", "Si", "Si", "Si", "Si", "Ni", "Ni", "Ni", "Ni", "Ni", "Si", "Si", "Si", "Si", "Si", "Si", "Si", "Si", "Si", "Si", "In", "In", "In", "In", "In", "In", "In", "In", "In", "In", "In", "In", "In", "In", "In", "In", "In", "In", "In", "In", "In", "In", "In", "In", "In", "In", "In", "In", "In", "In", "In", "In", "In", "In", "In", "In", "In", "In", "In", "In"], "positions_angstrom": [[-5.705, 13.44, 5.594], [-1.903, 8.063, 5.594], [-5.705, 8.063, 5.594], [1.898, 2.687, 5.594], [-1.903, 2.687, 5.594], [-7.606, 12.011, 5.5], [-3.804, 6.635, 5.5], [-3.804, 12.011, 5.5], [-0.002, 1.258, 5.5], [-0.002, 6.635, 5.5], [-7.606, 14.868, 5.5], [-3.804, 9.492, 5.5], [-7.606, 9.492, 5.5], [-0.002, 4.116, 5.5], [-3.804, 4.116, 5.5], [-7.602, 10.752, 7.509], [-3.801, 5.376, 7.509], [-3.801, 10.752, 7.509], [-11.404, 10.752, 7.509], [0.001, 5.376, 7.509], [-9.504, 9.407, 7.402], [-1.9, 9.407, 7.402], [-5.702, 9.407, 7.402], [1.901, 4.031, 7.402], [-1.9, 4.031, 7.402], [-5.702, 12.097, 7.402], [-1.901, 6.721, 7.402], [-5.702, 6.721, 7.402], [-9.504, 12.097, 7.402], [1.901, 6.721, 7.402], [-5.702, 13.44, 9.35], [-1.901, 8.064, 9.35], [-5.702, 8.064, 9.35], [1.901, 2.688, 9.35], [-1.901, 2.688, 9.35], [-7.603, 12.096, 9.35], [-3.802, 6.72, 9.35], [-3.802, 12.096, 9.35], [0.0, 1.344, 9.35], [0.0, 6.72, 9.35], [-7.603, 14.785, 9.35], [-3.802, 9.408, 9.35], [-7.603, 9.408, 9.35], [0.0, 4.032, 9.35], [-3.802, 4.032, 9.35], [-7.606, 10.771, 11.234], [-3.804, 5.366, 11.226], [-3.808, 10.758, 11.233], [3.799, 5.38, 11.229], [-0.006, 5.361, 11.227], [-9.496, 9.427, 11.233], [-1.909, 9.417, 11.249], [-5.705, 9.421, 11.248], [1.901, 4.027, 11.272], [-1.907, 4.026, 11.261], [-5.704, 12.102, 11.263], [-1.907, 6.705, 11.246], [-5.702, 6.703, 11.241], [-9.51, 12.11, 11.277], [1.882, 6.707, 11.234], [-5.698, 13.48, 13.053], [-1.919, 8.063, 13.043], [-5.701, 8.052, 13.032], [-9.509, 13.452, 13.128], [-1.925, 2.654, 13.056], [-7.589, 12.133, 13.161], [-3.81, 6.727, 13.151], [-3.816, 12.124, 13.16], [-0.034, 1.332, 13.161], [-0.042, 6.716, 13.16], [-7.588, 14.814, 13.17], [-3.808, 9.388, 13.161], [-7.575, 9.398, 13.153], [-0.034, 4.015, 13.157], [-3.81, 4.002, 13.154], [1.846, 7.335, 15.561], [3.261, 10.588, 15.623], [0.182, 10.733, 15.618], [1.885, 13.709, 15.642], [-1.889, 13.244, 15.622], [-5.696, 14.199, 15.568], [-3.994, 10.823, 15.638], [-3.325, 16.261, 15.588], [-6.257, 17.441, 15.526], [-8.979, 14.916, 15.569], [3.156, 12.502, 18.217], [1.197, 9.71, 18.27], [-2.2, 10.401, 18.164], [-0.224, 13.026, 18.19], [-3.826, 13.569, 18.097], [-7.299, 14.076, 18.169], [-1.874, 16.266, 18.312], [-5.236, 16.759, 18.281], [-8.546, 17.308, 18.252], [-6.874, 20.064, 18.225], [4.531, 11.234, 20.826], [2.63, 8.546, 20.826], [-0.791, 9.084, 20.826], [1.11, 11.772, 20.826], [-2.312, 12.31, 20.826], [-5.733, 12.847, 20.826], [-0.411, 14.998, 20.826], [-3.832, 15.535, 20.826], [-7.254, 16.073, 20.826], [-5.353, 18.761, 20.826], [0.696, 7.951, 23.526], [2.597, 10.64, 23.526], [-0.824, 11.177, 23.526], [1.076, 13.865, 23.526], [-2.345, 14.403, 23.526], [-5.766, 14.94, 23.526], [-4.246, 11.715, 23.526], [-3.866, 17.629, 23.526], [-7.287, 18.166, 23.526], [-9.188, 15.478, 23.526]]}, "work_of_adhesion_is_capped": "The calculated work to part is larger than the metal's own work of cohesion, so the work of adhesion is the latter. The work to part is the interface's, and a margin of under about 0.1 J/m² doesn't settle which would break first.", "notes_on_the_results": {"warnings": ["The first layer's atoms have moved sideways against one another by 0.5 Å in rms, so that layer has turned or rearranged under the rest of the film, and the results are for that structure. In PET-MAD this placing takes 1.00 J/m² to part, against a median of 1.00 for all 16."]}, "run_times": ["search of a film's placings with PET-MAD (115 atoms): 129 s on 16 vCPUs (AMD EPYC).", "r²SCAN+rVV10 relaxation of a slab, 5 runs (40 to 115 atoms): 46 to 215 s each on 16 vCPUs (AMD EPYC, Intel Xeon)."]}